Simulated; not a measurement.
{"formula": "SrSnSiO5", "space_group": "C2/c", "property": "Seebeck coefficient against doping and temperature", "of": {"carriers": "holes"}, "method": {"name": "Boltzmann equation at a constant relaxation time, on r²SCAN's bands with spin–orbit coupling", "program": "The DFT code and BoltzTraP2 26.3.1", "known_error": "In our only tests with gaps over 1 eV in r²SCAN, on three oxides and TiCoSb, whose gaps reach 2.2 eV, it fell short of all 14 measured coefficients, typically by a third."}, "notes": ["BoltzTraP2 interpolated the bands from 259 k-points that symmetry leaves distinct, and misses further points near the edges by about 1 meV.", "Each mass is that of one parabolic band with as many holes and the same conductivity or Seebeck coefficient.", "While one sign of carrier conducts, the coefficient depends on how the relaxation time changes with energy, and not on its length. The second set of values has scattering in proportion to the density of states, which in doped crystals missed measurements by more, nearly always falling short, and sometimes had the wrong sign.", "The highest power factor is sought among the dopings of 10¹⁷ to 10²¹ per cm³ that give the coefficient the carriers' own sign, and leave the Fermi level within 0.5 eV of the gap.", "Doping only moves the Fermi level in the static crystal's bands, which is crude at 10²¹ per cm³. Phonon drag and polarons are left out, and whether the crystal can be so doped or so heated isn't calculated.", "The remaining notes are on the crystal's structure and ground state.", "The gap in r²SCAN is typically 20 to 30% too narrow, by our tests."], "caution": "Some of these results are doubtful; see the notes after them.", "values": {"net_doping_per_cm3": [1e+18, 1e+19, 1e+20, 1e+21], "seebeck_coefficient_microvolt_per_K": {"300 K": [697, 498, 300, 106], "600 K": [750, 552, 353, 154], "900 K": [781, 582, 384, 185]}, "seebeck_coefficient_with_scattering_by_density_of_states_microvolt_per_K": {"300 K": [686, 487, 289, 94], "600 K": [733, 535, 336, 135], "900 K": [760, 561, 362, 161]}, "seebeck_coefficient_by_axis_microvolt_per_K": {"best conducting": {"300 K": [696, 497, 299, 105], "600 K": [747, 549, 350, 150], "900 K": [775, 576, 378, 178]}, "second": {"300 K": [699, 500, 302, 110], "600 K": [756, 557, 359, 161], "900 K": [793, 595, 397, 200]}, "third": {"300 K": [701, 503, 305, 117], "600 K": [772, 574, 376, 183], "900 K": [814, 616, 418, 223]}}, "conductivity_over_relaxation_time_1e18_per_ohm_m_s": {"300 K": [0.011, 0.11, 1.1, 10], "600 K": [0.0097, 0.096, 0.96, 8.8], "900 K": [0.0078, 0.078, 0.77, 7.1]}, "conductivity_over_relaxation_time_by_axis_1e18_per_ohm_m_s": {"best conducting": {"300 K": [0.025, 0.25, 2.5, 23], "600 K": [0.021, 0.21, 2.1, 19], "900 K": [0.017, 0.17, 1.7, 15]}, "second": {"300 K": [0.0075, 0.075, 0.74, 7.1], "600 K": [0.0066, 0.066, 0.66, 6.2], "900 K": [0.0056, 0.056, 0.56, 5.2]}, "third": {"300 K": [0.001, 0.01, 0.1, 1.0], "600 K": [0.001, 0.01, 0.099, 0.98], "900 K": [0.00092, 0.0092, 0.092, 0.89]}}, "fermi_level_below_the_valence_band_top_eV": {"300 K": [-0.16, -0.1, -0.04, 0.05], "600 K": [-0.36, -0.24, -0.12, 0.03], "900 K": [-0.57, -0.4, -0.22, -0.02]}, "conductivity_mass_in_electron_masses": {"300 K": [2.5, 2.5, 2.5, 2.7], "600 K": [2.9, 2.9, 2.9, 3.2], "900 K": [3.6, 3.6, 3.6, 4.0]}, "seebeck_mass_in_electron_masses": {"300 K": [4.8, 4.8, 4.7, 3.9], "600 K": [3.6, 3.6, 3.6, 3.2], "900 K": [3.1, 3.1, 3.1, 2.8]}, "highest_power_factor_over_relaxation_time_1e10_W_per_m_K2_s": {"300 K": 14, "600 K": 22, "900 K": 24}, "doping_at_that_power_factor_per_cm3": {"300 K": 4e+20, "600 K": 7e+20, "900 K": 9e+20}, "seebeck_coefficient_at_that_power_factor_microvolt_per_K": {"300 K": 172, "600 K": 184, "900 K": 192}, "gap_of_these_bands_eV": 4.0}, "structure": {"cell": {"a": 6.823, "b": 9.149, "c": 7.228, "beta": 113.55}, "sites": [["Sr", "4e", 0, 0.3383, 0.25], ["Sn", "4a", 0, 0, 0], ["Si", "4e", 0, 0.686, 0.25], ["O", "4e", 0, 0.079, 0.25], ["O", "8f", 0.1, 0.2109, 0.6223], ["O", "8f", 0.1796, 0.4239, 0.9085]], "relaxed_in": "r²SCAN", "starting_structure": "a calculated one from the Alexandria database"}, "ground_state": {"method": "r²SCAN", "program": "dft", "energy_above_hull_meV_per_atom": 7, "magnetic_order": "none"}, "notes_on_the_results": {"notes": ["The bands have a gap of 4.00 eV, against a gap of 4.00 eV without spin–orbit coupling.", "Within 0.3 eV of their top, the valence bands have maxima at the zone-boundary point k = (0.5, 0.5, 0) (one valley) and at the zone-boundary point k = (0.5, 0.5, −0.5) (one valley, 0.26 eV lower). Here k is in the reciprocal axes of the conventional cell. Valleys with a barrier of under 15 meV between them count as one.", "The values without an axis are for grains of all orientations side by side. In so low a symmetry the axes are the conductivity's principal ones, which are found anew at each doping and temperature. It can conduct under 5% as well along the third as it does at best, so the coefficient there is of little use."]}, "run_times": {"this_property": ["r²SCAN+SOC single point with band energies, 3 runs (16 atoms, 48 k-points): from 11 s (bands at 60 k-points) to 54 s (bands at 199 k-points) on 16 vCPUs, summing to 90 s.", "BoltzTraP2, band interpolation and Boltzmann transport (16 atoms, 12 bands, 259 irreducible k-points): 7 s on 4 vCPUs (AMD EPYC).", "BoltzTraP2, band interpolation and search for valleys (16 atoms, 12 bands, 259 irreducible k-points): 3 s on 4 vCPUs (AMD EPYC).", "Together these used 25 vCPU-minutes."]}}